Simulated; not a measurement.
{"fragment": "SiH3", "formula": "SiH3", "covered_by": "I*, 10 in the cell, or 6.5 a nm²", "face": "TaSi₂(10-12)", "about": "Part of a network of reactions for the thermal atomic layer deposition of TaSi2 on itself. The slab was cut from the crystal at rev-vdW-DF2's lattice (a = 4.800, c = 6.586 Å), and is 7.6 Å thick, with its lowest 52% of atoms held and Si outermost. In rev-vdW-DF2 it had the lowest surface energy of 24 endings of 6 low-index faces that aren't polar, each in its smallest cell, at chemical potentials midway between those of the film's equilibria with its two neighbouring solids. In rev-vdW-DF2's tests of this slab with Cl, CO and an adatom, a finer k-mesh than the energies' moved an energy of adsorption by up to 0.009 eV (0.6%), a wider cell (where the site was the same) by 0.01 eV (0.7%), and more held layers by 0.06 eV (3.8%), where the percentages are of those energies' mean size.", "method": "Plane-wave PAW DFT in our DFT code. rev-vdW-DF2 made the structures and vibrations, from starts that learned potentials proposed, and r²SCAN+rVV10, optB88-vdW and RPBE are single points on those structures. optB88-vdW is close kin to rev-vdW-DF2, so their agreement shows little. RPBE has no dispersion, so it binds large fragments too weakly, to the slab and to each other. A star marks what is adsorbed. Energies are electronic, with no zero-point energy unless they say so. PET-MAD ran with D3 dispersion. The slab is Ta27Si60, with its lowest 45 atoms held, in a cell of 1.53 nm² by 25 Å, with a dipole correction. Its k-mesh is 2×2 shifted for structures and 3×3 shifted for energies, which are extrapolated from a Gaussian smearing of 0.2 eV. Each energy had a search for lower electronic states. rev-vdW-DF2's also tested for a magnet, and the other methods have spin only where it found one. In a bond or a structure the slab's atoms are marked (s) and the layer's (l), and z is from the slab's highest atom under the layer alone. Atoms count as bonded within 1.22 times the sum of their covalent radii plus 0.1 Å, and hollows of different stacking aren't told apart. Wavenumbers are with the slab held still, so by the reduced mass the stretch of a bond to one of its atoms is too low, by up to about half where that atom is much the lighter. The layer is held still too, so the stretch of a heavy atom's bond to one of its light atoms can be several times too low. The layer's copies are spectators, and whatever the equation names is added to them. Every structure has that same count, which stay whole on the slab but are arranged anew, and its energy is taken against the layer alone, as its own search arranged it, which needn't be the lowest way. What is added can squeeze the spectators into the rest of a small cell, which can cost more than on a wide face at this coverage. Only a metal atom that is added, bare or in a complex, may bond to spectators, and not if one of its ligands is their like. Any other bond to one counts as another species, and so as another step. Whether such a layer would form, or last at a process's temperature, isn't tested here.", "the_layer_alone_in_rev-vdW-DF2": {"copies_by_their_bonds": {"I to 1 Si and 1 Ta": 5, "I to 1 Si": 4, "I to 1 Ta": 1}, "it_rebuilds_the_face": "It moves atoms of the slab by up to about 0.8 Å."}, "known_errors": ["Against 9 binding energies of H, O and small molecules on Ru, Rh and Ir, derived from measurements, the mean absolute error was 0.33 eV (29% of the mean size) in rev-vdW-DF2, 0.49 (43%) in r²SCAN+rVV10, 0.33 (29%) in optB88-vdW and 0.29 (25%) in RPBE. In rev-vdW-DF2, all of them were too strong. RPBE's error is mostly that of NH₃ and two alkanes, which it binds too weakly or not at all. In rev-vdW-DF2, 7 differences between them of over 0.2 eV (0.61 on average) were 25% off, and 100% had the right sign. So rev-vdW-DF2 missed our pass mark (0.2 eV and 25%, with differences under 50% off and 85% right in sign). Trends between faces are barely tested. No measured case had a halogen, a precursor or a large ligand, or was on Mo or a compound.", "That check is of clean faces. Among spectators only two values were checked, water's binding among O on Ru and CO's barrier to burning among O on Rh (with 0.44 of a layer, against the measured 0.5), and the mean absolute error was 0.18 eV (20% of the mean size) in rev-vdW-DF2, 0.33 (37%) in r²SCAN+rVV10, 0.18 (21%) in optB88-vdW and 0.27 (30%) in RPBE. These are too few for a pass.", "A lower arrangement may exist. A fragment that is no step's reactant has seldom had such a start.", "Of 161 random states and tops on covered faces, a search twice as long from another seed found one lower by over 0.1 eV for 29 (18%), by 1.12 eV at most, and only a higher one for 25. It found one for 1 of the 2 that had none.", "In 14 random cases with no spin in the narrower cells, VASP's r²SCAN+rVV10 gave the saddles' heights over their two ends within 0.008 eV of this program's on average (1.0% of their mean size), and 0.04 eV at worst."], "search": "The learned potential PET-MAD relaxed 118 starts, and then 64 changes to the lowest. Some were set aside, as it bonded to a spectator (29 starts); two spectators came within bonding distance (15 starts); a spectator rose out of contact with the slab (12 starts); it broke up (3 starts); one of the slab's atoms left its site (2 starts). Another learned potential relaxed the lowest again. DFT relaxed 5 of the proposed structures.", "reaction": "SiH4(g) → SiH3* + 0.5 H2(g)", "its_energy_eV": {"covered": {"rev-vdW-DF2": 0.53, "r²SCAN+rVV10": 0.55, "optB88-vdW": 0.73, "RPBE": 1.28, "range": "0.75 eV, 97% of their mean size (0.20 eV without RPBE)", "signs": "agree"}, "clean": {"rev-vdW-DF2": -0.89, "r²SCAN+rVV10": -0.98, "optB88-vdW": -0.83, "RPBE": -0.37}}, "rise_from_the_clean_face_eV": {"rev-vdW-DF2": 1.42, "r²SCAN+rVV10": 1.53, "optB88-vdW": 1.55, "RPBE": 1.65, "range": "0.23 eV, 15% of their mean size (0.13 eV without RPBE)", "signs": "agree"}, "in_rev-vdW-DF2": {"bonded": "Si to 2 Si and 2 Ta; H to 1 Ta (×2)", "bonded_on_the_clean_face": "Si to 1 Si and 1 Ta; H to 1 Ta", "bonds_to_the_slab_Å": {"Si1–Si(s)": [2.5, 2.6], "Si1–Ta(s)": [2.59, 2.65], "H3–Ta(s)": [1.87], "H4–Ta(s)": [1.87]}, "own_bonds_Å": {"Si1–H2": 1.5, "Si1–H3": 1.79, "Si1–H4": 1.78}, "bader_charge_e": -0.45, "bader_charges_e": {"Si1": 1.11, "H2": -0.6, "H3": -0.48, "H4": -0.48}, "work_function_eV": {"the_layer_alone": 4.92, "with_it": 4.89}, "wavenumbers_cm-1": "213 249 298 487 528 601 627 873 903 1532 1536 2126", "to_the_nearest_spectators_Å": ["H3–I(l) 2.94", "H4–I(l) 3.33", "Si1–I(l) 3.58"], "structure_Å": "Si1 0.00 0.00 0.78; H2 -0.04 0.16 2.27; H3 0.39 1.74 0.61; H4 1.62 -0.73 0.94; Ta(s) 0.27 1.68 -1.25; Ta(s) 1.62 -1.15 -0.89; Si(s) -2.12 0.71 -0.55; Si(s) -0.72 -2.21 -0.12; I(l) 0.46 4.31 2.04; I(l) 2.36 -3.35 2.86; I(l) -3.52 -0.43 1.31"}, "doubts": ["Some of these results are doubtful; see the notes after them."], "notes_on_the_results": {"doubts": ["SiH3*, with the layer, moves an atom of the slab by about 1.07 Å, so it doesn't simply lie on the face as that was cut.", "In rev-vdW-DF2 1 of 5 starts of SiH3* didn't stay as they were. The lowest of those bonded to a spectator, or changed or pushed off one, 0.12 eV above the given state."]}, "run_times": ["a search for a fragment's layers with the learned potential PET-MAD (103 atoms): 1,424 s on 16 vCPUs (AMD EPYC).", "anneals by molecular dynamics, and relaxations with a learned potential, and not DFT (97 atoms): 120 s on one shared H100.", "relaxations with a learned potential, and not DFT, 2 runs (97 to 101 atoms): 1 s each on one shared H100.", "rev-vdW-DF2 relaxation of a slab in our DFT code, 10 runs (97 to 101 atoms): 105 to 540 s each on 16 vCPUs (AMD EPYC, Intel Xeon).", "rev-vdW-DF2 single point on a slab in our DFT code, with a search for lower electronic states, 5 runs (97 to 101 atoms): 39 to 1,078 s each on 16 vCPUs (AMD EPYC, Intel Xeon).", "a search for a fragment's poses with the learned potential PET-MAD (91 atoms): 136 s on 16 vCPUs (AMD EPYC).", "a search for a fragment's poses among spectators with the learned potential PET-MAD (101 atoms): 697 s on 16 vCPUs (Intel Xeon).", "r²SCAN+rVV10 single point on a slab in our DFT code, with a search for lower electronic states, 2 runs (97 to 101 atoms): 194 to 289 s each on 16 vCPUs (AMD EPYC).", "optB88-vdW single point on a slab in our DFT code, with a search for lower electronic states, 2 runs (97 to 101 atoms): 85 to 102 s each on 16 vCPUs (AMD EPYC).", "RPBE single point on a slab in our DFT code, with a search for lower electronic states, 2 runs (97 to 101 atoms): 97 to 194 s each on 16 vCPUs (AMD EPYC, Intel Xeon).", "rev-vdW-DF2 force constants of an adsorbate by finite differences in our DFT code (101 atoms): 525 s on 16 vCPUs (AMD EPYC)."]}